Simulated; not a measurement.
{"formula": "Sr(BF4)2", "space_group": "C2/m", "property": "spin–orbit splittings at the band edges", "method": {"name": "r²SCAN with spin–orbit coupling", "program": "dft", "known_error": "In our tests on 11 semiconductors with no atom heavier than tellurium, r²SCAN's split-off energies were typically 5% under the measured ones (in Carrier and Wei, arXiv:cond-mat/0403409), while its gaps are usually too narrow, and its spin splittings have had only one test against measurement (Sakano et al., arXiv:1205.3005)."}, "notes": ["The bands, and so the gap, were made self-consistent with spin–orbit coupling, with no atom moved.", "The crystal has an inversion, which with time reversal keeps every level twofold, so no band's spins are split.", "Coordinates of k are in the reciprocal axes of the conventional cell.", "The remaining notes are on the crystal's structure and ground state.", "The gap of a halide in r²SCAN is typically 25 to 35% too narrow, by our tests."], "structure": {"cell": {"a": 11.887, "b": 4.893, "c": 4.644, "beta": 111.22}, "sites": [["Sr", "2a", 0, 0, 0], ["B", "4i", 0.3468, 0, 0.3965], ["F", "4i", 0.2219, 0, 0.3138], ["F", "4i", 0.4026, 0, 0.7223], ["F", "8j", 0.1165, 0.2657, 0.7176]], "relaxed_in": "r²SCAN", "starting_structure": "a calculated one from the Alexandria database"}, "values": {"r²SCAN_gap_without_the_coupling_eV": 9.23, "r²SCAN_gap_with_the_coupling_eV": 9.23, "valence_top_at": "near k = (0.82, 0.01, −0.44)", "conduction_bottom_at": "Γ", "valence_spin_splitting_meV": 0, "valence_spin_splitting_coefficient_α_eV_Å": 0, "conduction_spin_splitting_meV": 0, "conduction_spin_splitting_coefficient_α_eV_Å": 0}, "ground_state": {"method": "r²SCAN", "program": "dft", "energy_above_hull_meV_per_atom": 11, "magnetic_order": "none"}, "notes_on_the_results": {"notes": ["Without the coupling, neither edge is a threefold level that lies clear of the other bands, so no split-off energy is given.", "The remaining notes are on the crystal's structure and ground state.", "The crystal lies 11 meV per atom above another structure of this formula, in space group Pbca."]}, "run_times": {"this_property": ["r²SCAN+SOC single point with band energies (11 atoms, 75 k-points, with a search for the band edges over many further k-points): 8 s on 16 vCPUs (AMD EPYC)."]}}